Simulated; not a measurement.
{"formula": "La8Co3Ag2", "space_group": "P2/m", "property": "electric field gradients and quadrupole couplings", "method": {"name": "r²SCAN", "program": "dft", "known_error": "In our tests on 74 crystals, 83 quadrupole couplings of various elements lay typically 10% from the measured ones, and within 25% four times in five, though small ones can be far off."}, "notes": ["The gradients are for atoms at rest. Vzz is the tensor's principal value of largest size. A coupling is the size of eQVzz/h, for the isotope's tabulated quadrupole moment Q (Stone, IAEA, INDC(NDS)-0833, 2021). A site's number counts its element's sites in the structure's order.", "The remaining notes are on the crystal's structure and ground state.", "r²SCAN puts the magnetic metals Cr, Fe and Co too low in energy beside many of their compounds, so one that has been made can seem unstable, most of all where that element is among its competing phases."], "caution": "Some of these results are doubtful; see the notes after them.", "structure": {"cell": {"a": 8.263, "b": 4.936, "c": 9.806, "beta": 103.17}, "sites": [["La", "2m", 0.174, 0, 0.4104], ["La", "2m", 0.307, 0, 0.0965], ["La", "2n", 0.02, 0.5, 0.8275], ["La", "2n", 0.42, 0.5, 0.6534], ["Co", "1a", 0, 0, 0], ["Co", "2n", 0.2979, 0.5, 0.3132], ["Ag", "2m", 0.2259, 0, 0.7574]], "relaxed_in": "r²SCAN", "starting_structure": "a calculated one from the Alexandria database"}, "values": {"sites": {"La1": {"Vzz_1e21_V_per_m2": -3.88, "asymmetry": 0.64, "isotope": "139La", "quadrupole_coupling_size_MHz": 19.3, "highest_NQR_line_MHz": 3.96}, "La2": {"Vzz_1e21_V_per_m2": 7.29, "asymmetry": 0.62, "isotope": "139La", "quadrupole_coupling_size_MHz": 36.3, "highest_NQR_line_MHz": 7.46}, "La3": {"Vzz_1e21_V_per_m2": -13.3, "asymmetry": 0.79, "isotope": "139La", "quadrupole_coupling_size_MHz": 66.3, "highest_NQR_line_MHz": 13.3}, "La4": {"Vzz_1e21_V_per_m2": 12.1, "asymmetry": 0.27, "isotope": "139La", "quadrupole_coupling_size_MHz": 60.1, "highest_NQR_line_MHz": 12.8}, "Co1": {"Vzz_1e21_V_per_m2": 12.5, "asymmetry": 0.29, "Vzz_axis": "towards a neighbouring La", "isotope": "59Co", "quadrupole_coupling_size_MHz": 127, "highest_NQR_line_MHz": 27.0}, "Co2": {"Vzz_1e21_V_per_m2": 12.9, "asymmetry": 0.02, "Vzz_axis": "towards a neighbouring La", "isotope": "59Co", "quadrupole_coupling_size_MHz": 131, "highest_NQR_line_MHz": 28.1}, "Ag": {"Vzz_1e21_V_per_m2": 6.01, "asymmetry": 0.4}}}, "ground_state": {"method": "r²SCAN", "program": "dft", "energy_above_hull_meV_per_atom": 94, "magnetic_order": "none"}, "notes_on_the_results": {"notes": ["By Löwdin's projections, Co1's d orbitals hold 7.95 electrons, and dxy + dx²−y² − (dxz + dyz)/2 − dz² is +0.05, with z along the axis of Vzz; Co2's d orbitals hold 7.96 electrons, and dxy + dx²−y² − (dxz + dyz)/2 − dz² is +0.09, with z along the axis of Vzz. These counts move charge from anions to cations, so they compare only between sites with like neighbours, and to about 0.03 electron. A positive imbalance makes Vzz more positive, but uneven p orbitals, which aren't counted, often outweigh it.", "At La1, La2, La3, La4 and Ag, a coarser mesh of k-points may change the gradient by up to a quarter, or by 0.04 × 10²¹ V/m² where it is small."]}, "run_times": {"this_property": ["r²SCAN single point with electric field gradients, 2 runs (13 atoms): 41 s (210 k-points) and 61 s (480 k-points) on 16 vCPUs (Intel Xeon).", "r²SCAN single point (13 atoms, 210 k-points): 57 s on 16 vCPUs (Intel Xeon).", "Together these used 42 vCPU-minutes."]}}